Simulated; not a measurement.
{"formula": "Rb2PbGeCl6", "space_group": "P1", "property": "refractive index and optical absorption", "method": {"name": "r²SCAN+rVV10 by independent particles, moved to HSE06's gap, without excitons, local fields, phonons or spin–orbit coupling", "program": "dft", "known_error": "In our tests on 54 crystals with direct gaps over 1.2 eV, it missed the refractive index measured below the gap by 3% on average, while Abbe numbers were about a quarter too high, and absorption near the edge was often only half the measured."}, "notes": ["If p, d or f levels of Pb form a band edge, spin–orbit coupling mixes them, which can shrink the spread between polarisations.", "The onsets share the error of HSE06's gap. In our tests on 56 compounds of Tl, Pb or Bi, HSE06 without spin–orbit coupling missed the measured gap by 0.5 eV on average, and was usually too wide.", "If this is a halide perovskite, its gap with the coupling is far too narrow: in our tests by 0.5 eV with germanium, and in static cubic cells by 1.1 to 2.1 with tin and 1.5 with lead.", "The remaining notes are on the crystal's structure and ground state.", "Without spin–orbit coupling, the gap in r²SCAN+rVV10 of a compound of Pb, Bi or Po can be far wider than the real one, as it is in PbTe and Bi₂Te₃.", "With spin–orbit coupling a gap in r²SCAN+rVV10 is usually too narrow, so it needn't be nearer the real one than the gap without."], "caution": "Some of these results are doubtful; see the notes after them.", "values": {"refractive_index_at_long_wavelengths": 2.01, "electronic_permittivity": 4.02, "refractive_index_at_589_nm": 2.15, "refractive_index_at_589_nm_by_polarisation": {"at 4° from a": 2.1, "at 58° from b": 2.11, "at 46° from c": 2.24}, "birefringence_at_long_wavelengths": 0.071, "birefringence_at_589_nm": 0.14, "abbe_number": null, "onset_of_direct_absorption_at_1_per_μm_eV": 2.44, "onset_above_band_gap_eV": 0.07, "onset_of_direct_absorption_at_10_per_μm_eV": 3.26, "direct_absorption_at_589_nm_per_μm": 0, "efficiency_of_an_ideal_solar_cell_0.5_μm_thick_by_direct_absorption_percent": 12.9}, "structure": {"cell": {"a": 7.392, "b": 7.544, "c": 7.62, "alpha": 59.76, "beta": 61.36, "gamma": 61.3}, "sites": [["Rb", "1a", 0, 0, 0], ["Rb", "1a", 0.4929, 0.5271, 0.4709], ["Pb", "1a", 0.7451, 0.7651, 0.7344], ["Ge", "1a", 0.246, 0.2695, 0.2321], ["Cl", "1a", 0.0158, 0.5303, 0.4402], ["Cl", "1a", 0.0902, 0.5456, 0.9265], ["Cl", "1a", 0.4113, 0.963, 0.5599], ["Cl", "1a", 0.4944, 0.9865, 0.0197], ["Cl", "1a", 0.562, 0.4253, 0.0526], ["Cl", "1a", 0.9244, 0.0992, 0.4225]], "relaxed_in": "r²SCAN+rVV10", "starting_structure": "a calculated one from the Alexandria database"}, "ground_state": {"method": "r²SCAN+rVV10", "program": "dft", "energy_above_hull_meV_per_atom": 50, "magnetic_order": "none"}, "notes_on_the_results": {"notes": ["Every transition is moved up by 0.42 eV, which makes the least direct gap 2.37 eV, as in HSE06. That is also its band gap.", "The transition across r²SCAN+rVV10's least direct gap, at Γ, is allowed: its Kane energy 2|p|²/m is 3.21 eV, as a mean over polarisations.", "Some polarisation reaches 1 per μm at 2.38 eV, and at 2.74 eV all of them do, a spread of 0.36 eV. The first polarisation lies at 46° from b and the last at 56° from b, 90° apart.", "Up to 9 eV, the mean ε₂, smoothed by 0.1 eV, has peaks of 3.6 at 4.2 eV, 2.8 at 5.1 eV and 4.3 at 6.1 eV.", "The mean index rises by 0.1702 from 656 to 486 nm, for an Abbe number of 6.8, which doesn't count, since the crystal absorbs at or near those wavelengths.", "Sunlight (AM1.5G) offers 8.0 mA/cm² above the band gap of 2.37 eV, of which a film 500 nm thick on a mirror, with no reflection at its front, absorbs 6.8. With only the radiative loss of a perfect absorber with that gap, a film's efficiency would be 12.9%.", "Spin–orbit coupling, which is left out, narrows the least direct gap by 0.60 eV, and may move the onsets by as much. The absorption at 589 nm could then be much stronger. A solar cell's efficiency could be far from this one."]}, "run_times": {"this_property": ["HSE06 single point with band energies (10 atoms, 3×3×3 k-mesh, bands at 2 k-points): 20 s on 16 vCPUs (Intel Xeon).", "r²SCAN+rVV10 single point with independent-particle optics (10 atoms, 60 k-points, 98 bands, k·p interpolation between the k-points): 1.7 min on 4 vCPUs (Intel Xeon).", "r²SCAN+rVV10 single point with independent-particle optics (10 atoms, 60 k-points, 1 k-point for the optics, 20 empty bands): 85 s on 4 vCPUs (Intel Xeon).", "Together these used 18 vCPU-minutes."]}}